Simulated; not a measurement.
{"formula": "La6GaSb2", "space_group": "P-62m", "property": "magnetic ground state among collinear orders", "method": {"name": "r²SCAN+rVV10", "program": "dft", "known_error": "On metals with no moment on V to Ni or in an f shell in our tests, it told rightly whether a magnet has a net moment or is an antiferromagnet in 4 of 7, gave moments to 7 of 18 that have no magnetic order, and made weak magnets' moments several times too large. Its competing phases and elements may have used any of our builds. Put on one zero, their energies agreed within 0.13 meV per atom in nine of ten, but about one magnetic run in fifty ended in another state."}, "notes": ["The moments are spins alone, and a site's is that within a sphere whose radius is about 0.4 of its atom's shortest bond.", "A label such as La1 counts that element's sites, in the structure's order.", "The values with spin–orbit coupling rest on a further run, with no atom moved and the spins started along c. All the others leave it out.", "r²SCAN+rVV10 can give a metal moments that are too large, or that the real one lacks, and can choose the wrong order."], "caution": "Some of these results are doubtful; see the notes after them.", "values": {"magnetic_order": "ferromagnetic", "kind_of_order_is_decided_in_this_method": true, "net_moment_μB_per_formula_unit": 6.3, "magnetisation_T": 0.25, "site_moments_μB": {"La1": 0.52, "La2": 0.36, "Ga": -0.1}, "spin_polarisation_at_fermi_level_percent": -25, "with_spin_orbit": {"sizes_of_spin_moments_μB": {"La": {"from": 0.35, "to": 0.51}}, "net_spin_moment_μB_per_formula_unit": 6.21}, "without_it_on_the_same_k_points": {"sizes_of_spin_moments_μB": {"La": {"from": 0.35, "to": 0.52}}, "net_spin_moment_μB_per_formula_unit": 6.22}, "list_of_orders": [{"order": "parallel spins", "energy_meV_per_magnetic_atom": 0}, {"order": "parallel spins (0.2 to 0.5 μB on only 5/6 of the La)", "energy_meV_per_magnetic_atom": 10.9}, {"order": "spins opposed in all of the La2–La2 pairs at 3.68 Å, none of the La1–La2 pairs at 3.74 Å, 1/4 at 3.85 Å and none of the La2–La2 pairs at 5.77 Å (0.2 to 0.5 μB on only 5/6 of the La)", "energy_meV_per_magnetic_atom": 12.1}]}, "structure": {"cell": {"a": 8.661, "c": 4.552}, "sites": [["La", "3f", 0.4118, 0, 0], ["La", "3g", 0.7544, 0, 0.5], ["Ga", "1a", 0, 0, 0], ["Sb", "2d", "1/3", "2/3", 0.5]], "relaxed_in": "r²SCAN+rVV10", "starting_structure": "a calculated one from the Alexandria database"}, "ground_state": {"method": "r²SCAN+rVV10", "program": "dft", "energy_above_hull_meV_per_atom": 1}, "notes_on_the_results": {"notes": ["By their coarse meshes of k-points, the list's energies can be several meV off.", "The polarisation is averaged over about 0.1 eV, and is negative since it favours the minority spin.", "This is the lowest state found from 11 collinear starts. The list's distances and energies, per La, are from rougher runs with fewer k-points, on the structure relaxed from parallel spins. With the two compared states relaxed and with the full k-points, the best other state lies 4.0 meV per La higher. The list leaves out further states, from +15.7 up.", "The best other state, which lay at +12.1 meV per La in the rougher runs, has relaxed into a structure that differs from the ground state's by a strain of up to 1.7% and shifts of up to 0.13 Å. A start with parallel spins that is relaxed from there reaches no clearly lower form."]}}